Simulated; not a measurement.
{"fragment": "I2", "formula": "I2", "face": "Ru(0001)", "about": "Part of a network of reactions for the thermal atomic layer deposition of Ru on itself. The slab was cut from the crystal at rev-vdW-DF2's lattice (a = 2.711, c = 4.276 Å), and is 6.4 Å thick, with its lowest 50% of atoms held. In rev-vdW-DF2's tests of this slab with Cl, CO and an adatom, a finer k-mesh than the energies' moved an energy of adsorption by up to 0.01 eV (0.5%), a wider cell (where the site was the same) by 0.01 eV (0.6%), and more held layers by 0.07 eV (3.3%), where the percentages are of those energies' mean size.", "method": "Plane-wave PAW DFT. rev-vdW-DF2 made the structures and vibrations, from starts that learned potentials proposed, and r²SCAN+rVV10, optB88-vdW and RPBE are single points on those structures. optB88-vdW is close kin to rev-vdW-DF2, so their agreement shows little, and RPBE has no dispersion, so it binds large fragments too weakly. A star marks what is adsorbed. Each fragment is alone in its cell on a clean face, where a film that grows is crowded and rough. Energies are electronic, with no zero-point energy unless they say so. The slab is Ru64, with its lowest 32 atoms held, in a cell of 1.02 nm² by 22.5 Å, with a dipole correction. Its k-mesh is 2×2 shifted for structures and 3×3 shifted for energies, which are extrapolated from a Gaussian smearing of 0.2 eV. Each energy had a search for lower electronic states. rev-vdW-DF2's also tested for a magnet, and the other methods have spin only where it found one. Free molecules and solids were relaxed in rev-vdW-DF2 too, in cells and meshes of their own, and each method has one cutoff for them and the slab. Atoms count as bonded within 1.22 times the sum of their covalent radii plus 0.1 Å, and hollows of different stacking aren't told apart. Wavenumbers are with the slab held still, so by the reduced mass the stretch of a bond to one of its atoms is too low, by up to about half where that atom is much the lighter.", "search": "The learned potential PET-MAD relaxed 40 starts, which were made by docking it at random sites. Another learned potential relaxed 48 more starts. DFT relaxed 2 of the proposed structures.", "known_errors": ["Against 9 binding energies of H, O and small molecules on Ru, Rh and Ir, derived from measurements, the mean absolute error was 0.33 eV (29% of the mean size) in rev-vdW-DF2, 0.49 (43%) in r²SCAN+rVV10, 0.33 (29%) in optB88-vdW and 0.29 (25%) in RPBE. In rev-vdW-DF2, all of them were too strong. RPBE's error is mostly that of NH₃ and two alkanes, which it binds too weakly or not at all. In rev-vdW-DF2, 7 differences between them of over 0.2 eV (0.61 on average) were 25% off, and 100% had the right sign. So rev-vdW-DF2 missed our pass mark (0.2 eV and 25%, with differences under 50% off and 85% right in sign). Trends between faces are barely tested. No measured case had a halogen, a precursor or a large ligand, or was on Mo or a compound.", "A random 75 early fragments were searched again, about three times as hard and from another seed. In rev-vdW-DF2 that found a state over 0.1 eV lower (3% of a mean formation energy) in 6 of them, by at most 0.8 eV. The larger ones among them had had about 50 to 65 starts on PET-MAD, where later ones have 112."], "first_starts_that_became_something_else_on_PET-MAD": {"2 I*": 40}, "outcome": "No minimum was found in which it stays whole. In rev-vdW-DF2 the lowest of its starts relaxed to 2 I*.", "run_times": ["a search for a fragment's poses with the learned potential PET-MAD (66 atoms): 91 s on 16 vCPUs (AMD EPYC).", "relaxations with a learned potential, and not DFT (66 atoms): 10 s on one shared H100.", "rev-vdW-DF2 relaxation of a slab, 3 runs (64 to 66 atoms): 29 to 85 s each on 16 vCPUs (AMD EPYC).", "rev-vdW-DF2 single point on a slab, with a search for lower electronic states, 2 runs (64 atoms): 16 to 310 s each on 16 vCPUs (AMD EPYC).", "r²SCAN+rVV10 single point on a slab, with a search for lower electronic states (64 atoms): 130 s on 16 vCPUs (AMD EPYC).", "optB88-vdW single point on a slab, with a search for lower electronic states (64 atoms): 32 s on 16 vCPUs (AMD EPYC).", "RPBE single point on a slab, with a search for lower electronic states (64 atoms): 24 s on 16 vCPUs (AMD EPYC)."]}